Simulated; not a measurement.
{"formula": "Ir2S3", "space_group": "Pbcn", "property": "barrier to an ion's migration", "of": {"ion": "S", "charge": -2, "mechanism": "vacancy", "path": "the easiest"}, "method": {"name": "r²SCAN in a supercell, on paths from nudged elastic bands in the learned potential PET-MAD", "program": "The DFT code, with UPET 0.3.1 and ASE 3.30 for the paths", "known_error": "For doubly charged ions in crystals without moments we have compared only four barriers with measurements, which plain r²SCAN missed by 0.1 to 0.3 eV, three of them too low."}, "notes": ["The values leave out spin–orbit coupling."], "structure": {"cell": {"a": 8.502, "b": 6.027, "c": 6.167}, "sites": [["Ir", "8d", 0.1078, 0.2493, 0.0297], ["S", "4c", 0, 0.5452, 0.25], ["S", "8d", 0.1502, 0.1093, 0.391]], "relaxed_in": "r²SCAN", "starting_structure": "a calculated one from the Materials Project"}, "values": {"barrier_eV": null}, "ground_state": {"method": "r²SCAN", "program": "dft", "energy_above_hull_meV_per_atom": 0, "magnetic_order": "none"}, "notes_on_the_results": {"notes": ["No barrier is given, since with the charge of S as a simple ion, the vacancy's supercell has an empty level that is no higher than the top of the crystal's valence band, so the vacancy wouldn't keep that charge in r²SCAN.", "The search ran in the learned potential PET-MAD, in a supercell of 80 atoms that repeats every 12.1 Å, with the crystal's lattice held. The vacancy is made by removing S²⁻, against a uniform background charge.", "As the potential relaxes it, without DFT, the vacancy is lowest at S1. It is 0.37 eV higher at S2. In r²SCAN, with the potential's correction for the cell's size, S1 is the lowest, and S2 is 0.41 eV higher.", "Energies are counted from the vacancy's lowest form, and the potential's values, with the same correction for the cell's size, are in brackets. Those values and all of the potential's other figures below come from structures that the potential relaxed and DFT didn't. The vacancy's hop calculated in r²SCAN is one from S2 to S2, of 3.35 Å along ⟨012⟩, with its saddle at 2.15 eV (2.24).", "The potential's own energies, on structures that it relaxed and DFT didn't, give 2.24 eV. Taken as they stand, DFT's give a path along c at 2.15 eV, which includes −0.02 eV for the cell's size, from structures that the potential relaxed and DFT didn't. That figure fails a check, so it may be far off, and doesn't count as a value.", "In the supercell the potential has 2.26 eV for the saddle that limits its own easiest path, and on the same structures, with no atom moved, a second potential, PET-OMat, has 2.21 eV.", "The remaining notes are on the crystal's structure and ground state.", "At its size, the gap in r²SCAN is typically 20 to 40% too narrow, by our tests, and can be under half the real one."]}, "run_times": {"this_property": ["The learned potential PET-MAD, relaxations and nudged elastic bands for a vacancy's hops, then single points of the smaller cell in PET-OMat (79 atoms, at least 7 paths, minima and saddles relaxed again with 319 atoms): 9.6 min on 16 vCPUs (AMD EPYC).", "The learned potential PET-MAD, finite-difference Hessian to precondition DFT's steps, 3 runs (79 atoms): 67 to 81 s each on 4 vCPUs (AMD EPYC), summing to 3.8 min.", "r²SCAN single point, 8 runs (79 atoms, 1 k-point, charged cell): 28 to 37 s each on 4 vCPUs (AMD EPYC), summing to 4.5 min.", "Together these used 3.1 vCPU-hours."]}}